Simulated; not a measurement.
{"formula": "La2Ni3Ir", "space_group": "R-3m", "property": "plasma frequency and Fermi velocity", "method": {"name": "r²SCAN", "program": "The DFT code and BoltzTraP2 26.3.1", "known_error": "In our tests on 28 metals, its plasma frequencies missed the measured ones by 13% in the median and were mostly too high, most of all in the magnets Fe and FeSn, at 1.7 and 2.6 times the measured."}, "notes": ["BoltzTraP2 interpolated the bands from 231 irreducible k-points. The sums over the Fermi surface are at 300 K, without spin–orbit coupling. The plasma frequency is Drude's, unscreened. All electrons are taken to have one mean free path λ, which isn't calculated. Correlations that make electrons heavier are left out."], "structure": {"cell": {"a": 5.186, "c": 13.078}, "sites": [["La", "6c", 0, 0, 0.3759], ["Ni", "9d", 0.5, 0, 0.5], ["Ir", "3a", 0, 0, 0]], "relaxed_in": "r²SCAN", "starting_structure": "a calculated one from the Alexandria database"}, "values": {"plasma_frequency_eV": 3.45, "rms_fermi_velocity_1e5_m_per_s": 3.27, "resistivity_times_mean_free_path_1e-16_ohm_m2": 14.3, "lowest_plasma_frequency_eV": 3.42, "highest_plasma_frequency_eV": 3.46, "resistivity_times_mean_free_path_along_best_axis_1e-16_ohm_m2": 14.1, "resistivity_times_mean_free_path_along_worst_axis_1e-16_ohm_m2": 14.8}, "ground_state": {"method": "r²SCAN", "program": "dft", "energy_above_hull_meV_per_atom": 20, "magnetic_order": "none"}, "notes_on_the_results": {"notes": ["The plasma frequency is 3.46 eV in the ab plane and 3.42 along c, with a root mean square of 3.45. On their own k-mesh, these sums have 0.72 states per eV and atom at the Fermi level.", "The resistivity times λ is 14.1 × 10⁻¹⁶ Ω m² in the ab plane and 14.8 along c, with a harmonic mean of 14.3."]}, "run_times": {"this_property": ["r²SCAN single point with band energies, 3 runs (6 atoms, 432 k-points): from 13 s (bands at 85 k-points) to 17 s (bands at 320 k-points) on 4 vCPUs (AMD EPYC), summing to 44 s.", "BoltzTraP2, band interpolation and Boltzmann transport, 2 runs (6 atoms, 5 bands): 4 s (85 irreducible k-points) and 4 s (231 irreducible k-points) on 4 vCPUs (AMD EPYC).", "Together these used 3.5 vCPU-minutes."]}}